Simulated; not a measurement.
{"formula": "RbKAl2Br8", "space_group": "R-3", "property": "refractive index and optical absorption", "method": {"name": "r²SCAN+rVV10 by independent particles, moved to HSE06's gap, without excitons, local fields, phonons or spin–orbit coupling", "program": "dft", "known_error": "In our tests on 54 crystals with direct gaps over 1.2 eV, it missed the refractive index measured below the gap by 3% on average, while Abbe numbers were about a quarter too high, and absorption near the edge was often only half the measured."}, "notes": ["The onsets rest on HSE06's gap, which is too narrow in such halides, and leave out excitons, which lower a real edge and so take back part of that error. In our tests on five, that gap lay from 1.5 eV under the measured edge of absorption to 0.3 above it.", "The remaining notes are on the crystal's structure and ground state.", "The gap of a halide in r²SCAN+rVV10 is typically 25 to 35% too narrow, by our tests."], "caution": "Some of these results are doubtful; see the notes after them.", "values": {"refractive_index_at_long_wavelengths": 1.71, "electronic_permittivity": 2.91, "refractive_index_at_589_nm": 1.73, "refractive_index_at_589_nm_by_polarisation": {"across c": 1.74, "along c": 1.73}, "birefringence_at_long_wavelengths": 0.006, "birefringence_at_589_nm": 0.007, "abbe_number": 38, "onset_of_direct_absorption_at_1_per_μm_eV": 5.84, "onset_above_band_gap_eV": 0.2, "onset_of_direct_absorption_at_10_per_μm_eV": 6.52, "direct_absorption_at_589_nm_per_μm": 0, "efficiency_of_an_ideal_solar_cell_0.5_μm_thick_by_direct_absorption_percent": 0.0}, "structure": {"cell": {"a": 6.985, "c": 28.955}, "sites": [["Rb", "3a", 0, 0, 0], ["K", "3b", 0, 0, 0.5], ["Al", "6c", 0, 0, 0.2575], ["Br", "6c", 0, 0, 0.3369], ["Br", "18f", -0.0032, 0.3866, 0.4357]], "relaxed_in": "r²SCAN+rVV10", "starting_structure": "a calculated one from the Alexandria database"}, "ground_state": {"method": "r²SCAN+rVV10", "program": "dft", "energy_above_hull_meV_per_atom": 8, "magnetic_order": "none"}, "notes_on_the_results": {"notes": ["Every transition is moved up by 0.61 eV, which makes the least direct gap 5.63 eV, as in HSE06. That is also its band gap.", "The transition across r²SCAN+rVV10's least direct gap, at Γ, is allowed: its Kane energy 2|p|²/m is 1.44 eV, as a mean over polarisations (2.2 across c and 0.00 along c). That is summed over the 2 transitions within about 0.03 eV of the lowest.", "Some polarisation reaches 1 per μm at 5.74 eV, and at 5.86 eV all of them do, a spread of 0.12 eV. By axis, it is first reached at 5.74 eV across c and 5.86 eV along c.", "Up to 13 eV, the mean ε₂, smoothed by 0.1 eV, has a peak of 6.0 at 9.1 eV.", "Spin–orbit coupling, which is left out, narrows the least direct gap by 0.13 eV, and may move the onsets by as much."]}, "run_times": {"this_property": ["HSE06 single point with band energies (12 atoms, 16 k-points, bands at 3 k-points): 15 s on 16 vCPUs (AMD EPYC).", "r²SCAN+rVV10 single point with independent-particle optics (12 atoms, 49 k-points, 110 bands, k·p interpolation between the k-points): 46 s on 4 vCPUs (AMD EPYC).", "r²SCAN+rVV10 single point with independent-particle optics (12 atoms, 49 k-points, 1 k-point for the optics, 38 empty bands): 34 s on 4 vCPUs (AMD EPYC).", "Together these used 9.3 vCPU-minutes."]}}